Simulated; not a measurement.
{"formula": "VCoNi2", "space_group": "I-4m2", "property": "electric field gradients and quadrupole couplings", "method": {"name": "r²SCAN", "program": "our DFT code", "known_error": "In our tests on 74 crystals, none a known magnet or with a U, 83 quadrupole couplings lay typically 10% from the measured ones, but small ones can be far off, and in four salts with nearly degenerate d orbitals Fe's Mössbauer splittings were mostly 1.6 to 3 times too large."}, "notes": ["The gradients are for atoms at rest. Vzz is the tensor's principal value of largest size. A coupling is the size of eQVzz/h, for the isotope's tabulated quadrupole moment Q (Stone, IAEA, INDC(NDS)-0833, 2021). A site's number counts its element's sites in the structure's order.", "The gradients are those of the magnetic state, whose order, uneven filling of the orbitals or slight distortion can give a site a gradient or an asymmetry that the structure's symmetry forbids. Where it makes a site's atoms differ, the largest is given. An NQR line leaves out the hyperfine field of that order, which would split it.", "The remaining notes are on the crystal's structure and ground state.", "r²SCAN puts the magnetic metals Cr, Fe and Co too low in energy beside many of their compounds, so one that has been made can seem unstable, most of all where that element is among its competing phases.", "r²SCAN can give a metal moments that are too large, or that the real one lacks, and can choose the wrong order."], "caution": "Some of these results are doubtful; see the notes after them.", "values": {"sites": {"V": {"Vzz_1e21_V_per_m2": -0.21, "asymmetry": 0.0, "Vzz_axis": "along c", "isotope": "51V", "quadrupole_coupling_size_MHz": 0.259, "highest_NQR_line_MHz": 0.055}, "Co": {"Vzz_1e21_V_per_m2": 1.23, "asymmetry": 0.0, "isotope": "59Co", "quadrupole_coupling_size_MHz": 12.5, "highest_NQR_line_MHz": 2.67}, "Ni1": {"Vzz_1e21_V_per_m2": -3.63, "asymmetry": 0.0, "isotope": "61Ni", "quadrupole_coupling_size_MHz": 14.2, "highest_NQR_line_MHz": 7.12}, "Ni2": {"Vzz_1e21_V_per_m2": 0.38, "asymmetry": 0.0, "isotope": "61Ni", "quadrupole_coupling_size_MHz": 1.48, "highest_NQR_line_MHz": 0.741}}}, "structure": {"cell": {"a": 3.55, "c": 6.985}, "sites": [["V", "2a", 0, 0, 0], ["Co", "2c", 0, 0.5, 0.25], ["Ni", "2b", 0, 0, 0.5], ["Ni", "2d", 0, 0.5, 0.75]], "relaxed_in": "r²SCAN", "starting_structure": "a calculated one from the Alexandria database"}, "ground_state": {"method": "r²SCAN", "program": "our DFT code", "energy_above_hull_meV_per_atom": 38, "magnetic_order": "ferrimagnetic"}, "notes_on_the_results": {"notes": ["By Löwdin's projections, V's d orbitals hold 3.98 electrons, and dxy + dx²−y² − (dxz + dyz)/2 − dz² is −0.05, with z along the axis of Vzz. These counts move charge from anions to cations, so they compare only between sites with like neighbours, and to about 0.03 electron. A positive imbalance makes Vzz more positive, but uneven p orbitals, which aren't counted, often outweigh it.", "The gradient at Ni1 and Ni2 is less sure than the known error says. In our repeats of gradients over 0.3 × 10²¹ V/m² that passed our other checks, our DFT code's and VASP's sizes differed by over a quarter at 17 of 48 sites of Ni and 12 of 44 of Ir, against 4% of all others.", "At Co, Ni1 and Ni2, a coarser mesh of k-points may change the gradient by up to a quarter, or by 0.04 × 10²¹ V/m² where it is small.", "The remaining notes are on the crystal's structure and ground state.", "Another structure of this formula, one built by analogy with a form of TaCoNi₂, in space group Amm2, lies 14 meV per atom below the crystal."]}, "run_times": {"this_property": ["Our DFT code, r²SCAN single point with electric field gradients, 2 runs (4 atoms, spin-polarised): 2.2 min (9,216 k-points) and 4.3 min (23,328 k-points) on 16 vCPUs (Intel Xeon).", "Our DFT code, r²SCAN single point (4 atoms, 4,800 k-points, spin-polarised): 4.2 min on 4 vCPUs (Intel Xeon).", "Together these used 2.0 vCPU-hours."]}}